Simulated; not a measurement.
{"formula": "Pd3CuZn2", "space_group": "P4/mmm", "property": "electric field gradients and quadrupole couplings", "method": {"name": "r²SCAN", "program": "our DFT code", "known_error": "In our tests on 74 crystals, 83 quadrupole couplings of various elements lay typically 10% from the measured ones, and within 25% four times in five, though small ones can be far off."}, "notes": ["The gradients are for atoms at rest. Vzz is the tensor's principal value of largest size. A coupling is the size of eQVzz/h, for the isotope's tabulated quadrupole moment Q (Stone, IAEA, INDC(NDS)-0833, 2021). A site's number counts its element's sites in the structure's order."], "caution": "Some of these results are doubtful; see the notes after them.", "structure": {"cell": {"a": 2.957, "c": 9.368}, "sites": [["Pd", "1a", 0, 0, 0], ["Pd", "2g", 0, 0, 0.3343], ["Cu", "1d", 0.5, 0.5, 0.5], ["Zn", "2h", 0.5, 0.5, 0.1717]], "relaxed_in": "r²SCAN", "starting_structure": "a calculated one from the Alexandria database"}, "values": {"sites": {"Pd1": {"Vzz_1e21_V_per_m2": 0.84, "asymmetry": 0.0, "isotope": "105Pd", "quadrupole_coupling_size_MHz": 13.4, "highest_NQR_line_MHz": 4.01}, "Pd2": {"Vzz_1e21_V_per_m2": 2.06, "asymmetry": 0.0, "isotope": "105Pd", "quadrupole_coupling_size_MHz": 32.9, "highest_NQR_line_MHz": 9.87}, "Cu": {"Vzz_1e21_V_per_m2": 0.33, "asymmetry": 0.0, "Vzz_axis": "along c", "isotope": "63Cu", "quadrupole_coupling_size_MHz": 1.76, "highest_NQR_line_MHz": 0.882}, "Zn": {"Vzz_1e21_V_per_m2": -0.87, "asymmetry": 0.0, "isotope": "67Zn", "quadrupole_coupling_size_MHz": 2.58, "highest_NQR_line_MHz": 0.774}}}, "ground_state": {"method": "r²SCAN", "program": "our DFT code", "energy_above_hull_meV_per_atom": 13, "magnetic_order": "none"}, "notes_on_the_results": {"notes": ["By Löwdin's projections, Cu's d orbitals hold 9.80 electrons, and dxy + dx²−y² − (dxz + dyz)/2 − dz² is +0.01, with z along the axis of Vzz. These counts move charge from anions to cations, so they compare only between sites with like neighbours, and to about 0.03 electron. A positive imbalance makes Vzz more positive, but uneven p orbitals, which aren't counted, often outweigh it.", "The gradient at Pd1 and Pd2 is what is left of large parts that cancel. In our repeats of gradients over 0.3 × 10²¹ V/m² that passed our other checks, our DFT code's and VASP's sizes differed by over a quarter at 3 of 36 sites of Pd and 12 of 55 of Pt.", "At Pd1, Pd2 and Zn, a coarser mesh of k-points may change the gradient by up to a quarter, or by 0.04 × 10²¹ V/m² where it is small.", "The remaining notes are on the crystal's structure and ground state.", "Started from a learned potential's guess instead, DFT relaxes the crystal into another form, with space group P4/mmm and 13.64 Å³ per atom, which is 4 meV per atom lower."]}, "run_times": {"this_property": ["Our DFT code, r²SCAN single point with electric field gradients (6 atoms, 4,704 k-points): 15 s on 16 vCPUs (AMD EPYC).", "Our DFT code, r²SCAN single point with electric field gradients (6 atoms, 2,250 k-points): 24 s on 4 vCPUs (AMD EPYC).", "Our DFT code, r²SCAN single point (6 atoms, 1,152 k-points): 21 s on 4 vCPUs (AMD EPYC).", "Together these used 7.0 vCPU-minutes."]}}